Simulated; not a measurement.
{"subject": "ZnO with B on 6.25% of the Zn sites (2.6×10²¹ cm⁻³)", "series": ["Dopants on 6.25% of the Zn sites of ZnO (2.6×10²¹ cm⁻³)", "B on Zn in ZnO"], "host": {"name": "ZnO", "space_group": "P6_3mc", "conventional_vectors_ang": {"a": [3.235, 0.0, 0.0], "b": [-1.618, 2.802, 0.0], "c": [0.0, 0.0, 5.212]}, "about": "Its lattice was relaxed beforehand in our DFT code, with r²SCAN.", "conduction_edge_at": "Γ", "valence_edge_at": "Γ"}, "cell": {"about": "One neutral dopant in a periodic cell with the undoped lattice, so the dopants form an ordered array, all of them substitutional, with no pairs, clusters or compensating defects. It doesn't show whether so much can be dissolved, or how much of it would be active in a real sample. In particular, one neutral dopant can't form a negative DX centre by taking another's electron.", "formula": "Zn15O16B", "nearest_dopants_apart_ang": 6.5, "vectors_ang": [[6.471, 0.0, 0.0], [3.235, 5.604, 0.0], [0.0, 0.0, 10.423]]}, "structure": {"method": "r²SCAN in VASP 6.6.1 (our patched build), on a k-mesh of 4×4×4, shifted off Γ, with our own optimiser. PBEsol first relaxed 6 starts with no symmetry in a cell of 72 atoms: the dopant on its site, with its neighbours moved out or in, with a bond broken in either of two ways, and shaken. r²SCAN then relaxed the lowest few there, each with the symmetry that it nearly had, and the best once more with no symmetry and a bond stretched. The lowest, and up to three others that might be lower at this concentration, were then relaxed in this cell. A form with less symmetry is taken only if it's lower by about 0.03 eV. In r²SCAN, a dopant whose valence differs from the replaced atom's began with a moment, and unless one is given lost it, or was lower without it. A hybrid's own relaxation, which wasn't run, might trap a carrier that this leaves free.", "site": "Zn site, beside 4 O", "point_group": "3m", "keeps_the_site's_symmetry": true, "dopant's_move_ang": 0.04, "bonds_ang": ["O 1.527", "O 1.544", "O 1.544", "O 1.544"], "the_replaced_atom's_bonds_ang": ["O 1.971", "O 1.971", "O 1.971", "O 1.978"], "atoms_near_the_dopant_ang": ["B 0.000 0.000 0.000", "O 0.000 0.000 1.527", "O -1.264 -0.730 -0.505", "O 0.000 1.459 -0.505", "O 1.264 -0.730 -0.505", "Zn -1.598 -0.923 2.482", "Zn 0.000 1.846 2.482", "Zn 1.598 -0.923 2.482", "Zn -1.576 -0.910 -2.548", "Zn 0.000 1.819 -2.548", "Zn 1.575 -0.910 -2.548"]}, "lattice_strain": {"method": "r²SCAN in VASP 6.6.1 (our patched build): the doped cell's stress, less the undoped cell's and corrected for the plane waves' cutoff and the forces left on its atoms, over the host's stiffness. This is the strain that would free the cell, to first order, averaged over the dopant's orientations. It includes the free carriers' own effect. The bands below are at the undoped lattice, and the gap's further change is the undoped host's under this strain, in r²SCAN.", "known_error": "Against measured lattices, for 17 dopants in Si, Ge, diamond, GaAs, GaSb and two oxides, the median error in the strain over the dopants' density was 0.25 Å³, or 9%, with every sign right, which passed our check. In those oxides, Nb's in SrTiO₃ was 1% too large, and Sn's in In₂O₃ 37% too small. It has no layered host.", "mean_linear_strain_percent": -1.056, "by_axis_percent": {"across c": -0.968, "along c": -1.23}, "linear_strain_over_the_dopants'_density_ang3": -3.99, "gap's_further_change_eV": 0.05}, "bands": {"method": "Each method is a self-consistent run in VASP 6.6.1 (our patched build) on the structure above, with a Gaussian smearing of 0.08 eV and no spin–orbit coupling. Our own script unfolds its orbitals by projecting them on the host's Bloch states. A doped cell's band edge is where most of the weight of the host's edge state has gone, so the dopant's own states may lie in the gap beyond it. Where the dopant splits degenerate states, an edge or valley is the mean of those that fold onto one k-point of the cell. Changes are from the same cell with no dopant, and an edge's own shift is against the mean potential at the cores of the host's atoms beyond the dopant's neighbours. A share on an atom is that of the weight within all the atoms' spheres. Carriers count as free where over half of their orbital (or 35%, if that gives a whole number of them) lies on the host's few states nearest the edge, or nearly all on its nearest dozen, and the edge itself holds some. Two filled orbitals that share one such state evenly count as one. The plane waves reach 430 eV, with the PAW files B_GW, O_GW and Zn_GW. The undoped host's Fermi surface for that many carriers comes from fine k-meshes of its primitive cell, in the same method, at 0 K, and gives the rigid bands' values. The unfolded band's shift and slope at one pair of k-points then give the values with the dopant, and those with the same carriers in a uniform background in its place. Those points lie away from the array's Bragg planes, on HSE06's surface for the nearest of 0.5, 1, 2 or 3 carriers in the cell. An ordered array also slows an orbital just by mixing in the host's states that it folds nearby, as a random alloy wouldn't. So the slope is divided by that which the same mixture of up to 14 of the nearest would have in the rigid bands. The Fermi level and the edges keep the array's repulsion between those states, except among nearly level ones, whose mean is taken. The optical mass is ne²/ε₀ωp², with ωp unscreened, so a measured plasma edge lies lower by about √ε∞. It has no enhancement by phonons. None of these functionals has the carriers' dynamical screening, which narrows a real doped crystal's gap, and only the hybrid has part of their exchange. The absorption edge is the lowest vertical transition that the carriers don't block, whether or not it's allowed, with no excitons or band tails. The band that holds no carriers is taken to shift as its edge does. The array folds host states near the conduction edge onto each other, and the dopant's self-consistent potential mixes them. The scattering potential is the root-mean-square matrix element between those that first become nearly level, about 1.05 eV from the edge and 0.60 Å⁻¹ apart, times the cell's volume. Where a second band is nearly level at the same wavevector, the mean includes the element with it too, which may be zero by symmetry. In the Born approximation the rate of scattering between them goes as its square. It isn't a mobility, and says nothing of scattering between other states. It's left out where the dopant mixes them strongly with further levels.", "known_error": "The masses missed our check against measured plasma energies: for 10 pairs of host and dopant, HSE06's median error was 32%, and the meta-GGAs' 19 to 34%. In HSE06, Mo in In₂O₃ got no mass, and counts as a miss. P in Ge was within 1%, Sn in In₂O₃ about 10% too light, C in GaAs 45% too heavy, and Nb in SrTiO₃ 65% too light. Two labs' masses for Al in ZnO themselves differ by a factor of 1.8. The rise of the absorption edge, or of the Fermi level over the valence edge, missed our check: for 10 donors in oxides and GaN, HSE06's was always above the measured one, by a median of 0.24 eV, or 82%, and the meta-GGAs' by 0.23 to 0.29 eV. It had the right order in 39 of the 41 pairs of one lab's samples that differ by over 0.05 eV. The gap's narrowing by carriers missed our check: for Si in β-Ga₂O₃ and Zn in GaAs, HSE06 gave only about 12% of that inferred from measurements, and the meta-GGAs about 5%. In our tests on F in ZnO and Al in Si, a cutoff of 620 eV with finer grids moved the meta-GGAs' change of gap, Fermi level and mass by at most 1%. For Al in 54 atoms of Si, a finer k-mesh moved HSE06's by 3%, 1% and under 1%. The array's shape matters. For 147 dopants in two shapes of cell, scaled to one concentration, r²SCAN's change of gap differed by a median of 0.012 eV (28% of it), and for one in ten by over 0.04 eV, or more than its own size. Between two shapes of cell, for 120 donors and acceptors in r²SCAN, the dopant's effect on the Fermi level differed by a median of 0.006 eV (2% of its depth), and for one in ten by over 0.04 eV (9%). Its effect on the mass differed by under 4% of the mass for nine in ten.", "HSE06, a screened hybrid": {"k_mesh": "3×3×3, through Γ", "spin": "It was run without spin.", "outcome": "Each dopant gives 1 free electron to the host's conduction band, or 2.6×10²¹ cm⁻³.", "undoped_gap_eV": 2.514, "gap_change_eV": -0.424, "conduction_edge": {"shift_eV": -0.488, "weight_kept_percent": 89, "on_the_dopant_percent": 2.9}, "valence_edge": {"shift_eV": -0.064, "weight_kept_percent": 72, "on_the_dopant_percent": 0.0}, "free_electrons": {"with_the_dopant": {"fermi_level_above_the_conduction_edge_eV": 1.615, "fermi_level_above_the_valence_edge_eV": 3.705, "absorption_edge's_rise_eV": 1.426, "optical_mass_in_electron_masses": 0.633, "unscreened_plasma_energy_eV": 2.4}, "undoped_in_a_uniform_background": {"gap_change_eV": -0.273, "fermi_level_above_the_conduction_edge_eV": 1.854, "absorption_edge's_rise_eV": 1.816, "optical_mass_in_electron_masses": 0.53, "unscreened_plasma_energy_eV": 2.62}, "undoped_with_rigid_bands": {"fermi_level_above_the_conduction_edge_eV": 1.76, "absorption_edge's_rise_eV": 1.995, "optical_mass_in_electron_masses": 0.55, "optical_mass_by_axis": {"across c": 0.557, "along c": 0.537}, "unscreened_plasma_energy_eV": 2.57, "states_at_the_fermi_level_per_eV_cm3": 3.1e+21}}, "band_at_the_fermi_surface": {"slope_over_the_undoped_band's": 0.87, "with_only_the_seven_nearest_put_down_to_the_array": 0.85, "with_the_array's_own_slowing": 0.75, "weight_kept_percent": 65, "on_the_dopant_percent": 3.1, "mostly_in_its_shell": "p", "on_the_replaced_atom_when_undoped_percent": 2.7}, "scattering_potential_for_electrons_eV_ang3": 92.0, "notes": ["The dopant's effect on the Fermi level's depth is uncertain, as another method's note shows.", "The mass with the dopant is rough, and may change much with the cell, since the band keeps only 65% of its weight at the sampled k-points."]}, "r²SCAN, a meta-GGA": {"k_mesh": "6×6×6, shifted off Γ", "spin": "It was run without spin.", "outcome": "Each dopant gives 1 free electron to the host's conduction band, or 2.6×10²¹ cm⁻³.", "undoped_gap_eV": 1.232, "gap_change_eV": -0.194, "conduction_edge": {"shift_eV": -0.258, "weight_kept_percent": 90, "on_the_dopant_percent": 2.7}, "valence_edge": {"shift_eV": -0.064, "weight_kept_percent": 70, "on_the_dopant_percent": 0.0, "split_between": [{"shift_eV": -0.611, "weight_percent": 8}, {"shift_eV": -0.064, "weight_percent": 70}]}, "free_electrons": {"with_the_dopant": {"fermi_level_above_the_conduction_edge_eV": 1.582, "fermi_level_above_the_valence_edge_eV": 2.62, "absorption_edge's_rise_eV": 1.613, "optical_mass_in_electron_masses": 0.695, "unscreened_plasma_energy_eV": 2.29}, "undoped_in_a_uniform_background": {"gap_change_eV": -0.057, "fermi_level_above_the_conduction_edge_eV": 1.785, "absorption_edge's_rise_eV": 1.954, "optical_mass_in_electron_masses": 0.583, "unscreened_plasma_energy_eV": 2.5}, "undoped_with_rigid_bands": {"fermi_level_above_the_conduction_edge_eV": 1.769, "absorption_edge's_rise_eV": 1.994, "optical_mass_in_electron_masses": 0.584, "optical_mass_by_axis": {"across c": 0.592, "along c": 0.57}, "unscreened_plasma_energy_eV": 2.5, "states_at_the_fermi_level_per_eV_cm3": 3.3e+21}, "rigid_bands'_change_with_spin_orbit_coupling": {"fermi_level's_depth_eV": 0.0, "optical_mass_percent": 0}}, "band_at_the_fermi_surface": {"slope_over_the_undoped_band's": 0.84, "with_only_the_seven_nearest_put_down_to_the_array": 0.82, "with_the_array's_own_slowing": 0.74, "weight_kept_percent": 67, "on_the_dopant_percent": 2.8, "mostly_in_its_shell": "p", "on_the_replaced_atom_when_undoped_percent": 2.6}, "scattering_potential_for_electrons_eV_ang3": 63.0, "notes": ["The dopant's effect on the Fermi level's depth is uncertain. Against the uniform background it's -0.20 eV by the sampled k-points, but -0.14 eV by the two cells' own k-meshes, of a depth of 1.58 eV.", "The mass with the dopant is rough, and may change much with the cell, since the band keeps only 67% of its weight at the sampled k-points."]}, "TASK, a meta-GGA made for band gaps": {"k_mesh": "6×6×6, shifted off Γ", "spin": "It was run without spin.", "outcome": "Each dopant gives 1 free electron to the host's conduction band, or 2.6×10²¹ cm⁻³.", "undoped_gap_eV": 2.068, "gap_change_eV": -0.313, "conduction_edge": {"shift_eV": -0.39, "weight_kept_percent": 87, "on_the_dopant_percent": 3.1, "split_between": [{"shift_eV": -0.39, "weight_percent": 87}, {"shift_eV": 1.736, "weight_percent": 7}]}, "valence_edge": {"shift_eV": -0.077, "weight_kept_percent": 71, "on_the_dopant_percent": 0.0}, "free_electrons": {"with_the_dopant": {"fermi_level_above_the_conduction_edge_eV": 1.483, "fermi_level_above_the_valence_edge_eV": 3.237, "absorption_edge's_rise_eV": 1.401, "optical_mass_in_electron_masses": 0.679, "unscreened_plasma_energy_eV": 2.32}, "undoped_in_a_uniform_background": {"gap_change_eV": -0.145, "fermi_level_above_the_conduction_edge_eV": 1.741, "absorption_edge's_rise_eV": 1.827, "optical_mass_in_electron_masses": 0.556, "unscreened_plasma_energy_eV": 2.56}, "undoped_with_rigid_bands": {"fermi_level_above_the_conduction_edge_eV": 1.711, "absorption_edge's_rise_eV": 1.943, "optical_mass_in_electron_masses": 0.559, "optical_mass_by_axis": {"across c": 0.567, "along c": 0.545}, "unscreened_plasma_energy_eV": 2.55, "states_at_the_fermi_level_per_eV_cm3": 3.2e+21}}, "band_at_the_fermi_surface": {"slope_over_the_undoped_band's": 0.82, "with_only_the_seven_nearest_put_down_to_the_array": 0.8, "with_the_array's_own_slowing": 0.68, "weight_kept_percent": 61, "on_the_dopant_percent": 3.1, "mostly_in_its_shell": "p", "on_the_replaced_atom_when_undoped_percent": 2.7}, "scattering_potential_for_electrons_eV_ang3": 92.0, "notes": ["The dopant's effect on the Fermi level's depth is uncertain. Against the uniform background it's -0.26 eV by the sampled k-points, but -0.18 eV by the two cells' own k-meshes, of a depth of 1.48 eV.", "The mass with the dopant is rough, and may change much with the cell, since the band keeps only 61% of its weight at the sampled k-points."]}, "LAK, a meta-GGA made for gaps and bonding": {"k_mesh": "6×6×6, shifted off Γ", "spin": "It was run without spin.", "outcome": "Each dopant gives 1 free electron to the host's conduction band, or 2.6×10²¹ cm⁻³.", "undoped_gap_eV": 1.464, "gap_change_eV": -0.208, "conduction_edge": {"shift_eV": -0.273, "weight_kept_percent": 90, "on_the_dopant_percent": 2.7}, "valence_edge": {"shift_eV": -0.065, "weight_kept_percent": 71, "on_the_dopant_percent": 0.0, "split_between": [{"shift_eV": -0.609, "weight_percent": 7}, {"shift_eV": -0.065, "weight_percent": 70}]}, "free_electrons": {"with_the_dopant": {"fermi_level_above_the_conduction_edge_eV": 1.54, "fermi_level_above_the_valence_edge_eV": 2.796, "absorption_edge's_rise_eV": 1.556, "optical_mass_in_electron_masses": 0.693, "unscreened_plasma_energy_eV": 2.29}, "undoped_in_a_uniform_background": {"gap_change_eV": -0.026, "fermi_level_above_the_conduction_edge_eV": 1.746, "absorption_edge's_rise_eV": 1.945, "optical_mass_in_electron_masses": 0.578, "unscreened_plasma_energy_eV": 2.51}, "undoped_with_rigid_bands": {"fermi_level_above_the_conduction_edge_eV": 1.737, "absorption_edge's_rise_eV": 1.962, "optical_mass_in_electron_masses": 0.579, "optical_mass_by_axis": {"across c": 0.585, "along c": 0.567}, "unscreened_plasma_energy_eV": 2.51, "states_at_the_fermi_level_per_eV_cm3": 3.3e+21}}, "band_at_the_fermi_surface": {"slope_over_the_undoped_band's": 0.84, "with_only_the_seven_nearest_put_down_to_the_array": 0.82, "with_the_array's_own_slowing": 0.72, "weight_kept_percent": 66, "on_the_dopant_percent": 2.9, "mostly_in_its_shell": "p", "on_the_replaced_atom_when_undoped_percent": 2.7}, "scattering_potential_for_electrons_eV_ang3": 70.0, "notes": ["The dopant's effect on the Fermi level's depth is uncertain. Against the uniform background it's -0.21 eV by the sampled k-points, but -0.13 eV by the two cells' own k-meshes, of a depth of 1.54 eV.", "The mass with the dopant is rough, and may change much with the cell, since the band keeps only 66% of its weight at the sampled k-points."]}, "agreement": "The methods agree on the number of free carriers. At the undoped lattice the gap narrows in HSE06, r²SCAN, TASK and LAK. Against the rigid bands', the optical mass rises in HSE06, r²SCAN, TASK and LAK."}, "run_times": ["PBEsol relaxation of a doped cell in VASP, 6 runs (72 atoms): 1,143 to 2,076 s each on 8 vCPUs (AMD EPYC, Intel Xeon).", "r²SCAN relaxation of a doped cell in VASP, 2 runs (72 atoms): 1,207 to 4,617 s each on 32 vCPUs (AMD EPYC, Intel Xeon).", "r²SCAN relaxation of a doped cell in VASP (32 atoms): 585 s on 16 vCPUs (Intel Xeon).", "r²SCAN bands of the doped cell in VASP (32 atoms): 563 s on 16 vCPUs (AMD EPYC).", "r²SCAN stress of the doped cell in VASP (32 atoms): 757 s on 16 vCPUs (AMD EPYC).", "r²SCAN stress of the undoped cell in VASP (32 atoms): 1,227 s on 16 vCPUs (AMD EPYC).", "r²SCAN bands of the undoped cell in VASP (32 atoms): 494 s on 16 vCPUs (AMD EPYC).", "r²SCAN bands of the undoped cell with carriers in a uniform background in VASP (32 atoms): 445 s on 16 vCPUs (AMD EPYC).", "TASK bands of the doped cell in VASP (32 atoms): 697 s on 16 vCPUs (AMD EPYC).", "TASK bands of the undoped cell in VASP (32 atoms): 482 s on 16 vCPUs (AMD EPYC).", "TASK bands of the undoped cell with carriers in a uniform background in VASP (32 atoms): 405 s on 16 vCPUs (Intel Xeon).", "LAK bands of the doped cell in VASP (32 atoms): 525 s on 16 vCPUs (AMD EPYC).", "LAK bands of the undoped cell in VASP (32 atoms): 256 s on 16 vCPUs (AMD EPYC).", "LAK bands of the undoped cell with carriers in a uniform background in VASP (32 atoms): 278 s on 16 vCPUs (AMD EPYC).", "HSE06 bands of the doped cell in VASP (32 atoms): 2,156 s on 32 vCPUs (AMD EPYC).", "HSE06 bands of the undoped cell in VASP (32 atoms): 2,194 s on 32 vCPUs (Intel Xeon).", "HSE06 bands of the undoped cell with carriers in a uniform background in VASP (32 atoms): 1,983 s on 32 vCPUs (AMD EPYC)."]}